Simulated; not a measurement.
{"formula": "SrCuNi2F8", "space_group": "Cmmm", "property": "magnetic ordering temperature, exchange couplings and magnons", "method": {"name": "r²SCAN+U (U = 3 eV on Cu and 2.4 eV on Ni) fit to collinear orders' energies, with a classical Monte Carlo", "program": "The DFT code and UppASD 6.0.2", "known_error": "On oxides and fluorides with a U it was mostly too low, and came within a quarter of the measured ordering temperature for 7 of 9 in our first test but only 1 of 11 in a second, where it gave 0.1 to 2 times the measured one, and it was far too high for a ferromagnetic iodide."}, "notes": ["The couplings are from the energies of collinear orders, with the relaxed crystal held. 14 runs were made, in cells of up to 24 atoms. The k-meshes have 32 to 72 points.", "The Curie–Weiss temperature is much rougher than an ordering temperature, and can have the wrong sign where couplings compete.", "With a U the couplings and magnons may still be too strong. Classical spins order too low, which can hide that in the temperature.", "The remaining notes are on the crystal's structure and ground state.", "In our tests on five chlorides and bromides, the gap in r²SCAN with a U was up to 1.5 eV too narrow. We have tested no fluoride, whose gap may be several eV too narrow.", "r²SCAN+U can choose the wrong magnetic order, or give one to a crystal that really has none.", "Where Cu is beyond divalent, the gap and the moments can be false: r²SCAN with a U gave both to LaCuO₃, whose films are paramagnetic metals (Wang et al., arXiv:2504.07369, 2025)."], "structure": {"cell": {"a": 6.753, "b": 7.184, "c": 6.496}, "sites": [["Sr", "2a", 0, 0, 0], ["Cu", "2d", 0, 0, 0.5], ["Ni", "4l", 0, 0.5, 0.2666], ["F", "4i", 0, 0.3326, 0], ["F", "4j", 0, 0.316, 0.5], ["F", "8o", 0.2047, 0, 0.2907]], "relaxed_in": "r²SCAN+U (U = 3 eV on Cu and 2.4 eV on Ni)", "starting_structure": "a calculated one from the Alexandria database"}, "values": {"neel_temperature_K": null}, "ground_state": {"method": "r²SCAN+U", "program": "dft", "energy_above_hull_meV_per_atom": 94, "magnetic_order": "antiferromagnetic"}, "notes_on_the_results": {"notes": ["Without a U, this fit gave KCuF₃ five times its measured temperature, so with spins on Cu none of the figures below is given as a value.", "They are fitted to E = −Σ J e·e over pairs of unit vectors, so a positive J favours parallel spins. There are 7 couplings, out to 5.8 Å, which take in those of longer bonds. Of the couplings, 2 are too small to tell from none, and taken as none. The fit misses the energies by 0.04 meV per spin, where those energies span 25 meV per spin. The spins are Cu 1.0 and Ni 2.0 μB, by the orders' net moments.", "The chief couplings in meV, each with the first atom's number of such neighbours and how their spins lie: Ni–Ni +1.6 (1 at 3.03 Å, parallel), −4.2 (1 at 3.46 Å, opposed), −0.11 (4 at 5.79 Å, opposed); Cu–Ni −8.1 (4 at 3.70 Å, opposed), +0.31 (4 at 3.90 Å, parallel).", "All of one atom's couplings add up to: Cu +33.8, Ni +23.1 meV. In such a sum each counts as positive where it favours this order. In the model, parallel spins lie 25 meV per spin above this order, with the structure held.", "In the model this order is stable against every small turn, so no spiral, canting or other order lies lower.", "In a classical Monte Carlo (UppASD) it orders at 55 K, against 105 K in mean field. The Curie–Weiss temperature is −64 K for these classical spins.", "Magnons, by UppASD's linear spin-wave theory without anisotropy: their band is 68 meV wide, and long waves travel at 8.9 km/s in the fastest direction and 2.2 in the slowest.", "With the same couplings, quantum spins that all had one S would have mean-field and Curie–Weiss temperatures (S + 1)/S times as large as these classical ones. But the model's moments differ in size, and if the real spins do too, no such factor holds."]}, "run_times": {"this_property": ["r²SCAN+U single point, 14 runs (spin-polarised): from 12 s (12 atoms, 72 k-points) to 48 s (24 atoms, 32 k-points) on 4 vCPUs (AMD EPYC), summing to 6.7 min.", "UppASD, classical Heisenberg Monte Carlo temperature scan with the model's ground state and spin waves (6 spins and 28 couplings per cell, supercells of some thousands of spins): 22 s on 16 vCPUs (AMD EPYC).", "Together these used 33 vCPU-minutes."]}}